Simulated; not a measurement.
{"formula": "Y2Pd2Zn3", "space_group": "C2/m", "property": "relaxed structure and formation energy", "method": {"name": "r²SCAN", "program": "dft", "known_error": "On alloys and other crystals with few anions or none in our tests, it missed measured formation enthalpies by 0.05 eV per atom and volumes by 1.5% on average. Its competing phases and elements may have used any of our builds. Put on one zero, their energies agreed within 0.13 meV per atom in nine of ten, but about one magnetic run in fifty ended in another state."}, "notes": ["A learned potential took the relaxation's first steps, and DFT finished it. No distortion of lower symmetry was looked for, except any that an order of spins or orbitals brings, so the crystal may be unstable against one.", "The hull is built from a list of measured and predicted phases of these elements, in the same method. Most of those were relaxed by a learned potential and then loosely by DFT, which in a few left the potential's cell as it was.", "In our tests the cohesive energies of 22 transition metals missed by 0.4 eV per atom on average, and a compound carries its elements' errors in proportion.", "The states at the Fermi level are averaged over about 0.1 eV.", "A label such as Zn1 counts that element's sites, in the structure's order.", "The formation energy is relative to hcp Y (ferromagnetic in r²SCAN, unlike the real metal; the moments lower that metal by about 40 meV per Y atom), fcc Pd (ferromagnetic in r²SCAN, unlike the real metal; the moments lower that metal by about 10 meV per Pd atom) and hcp Zn.", "Our list of phases has no other structure of this formula, so none was compared."], "values": {"formation_energy_eV_per_atom": -0.677, "energy_above_hull_meV_per_atom": 20, "cohesive_energy_eV_per_atom": 3.66, "band_gap_eV": 0.0, "states_at_fermi_level_per_eV_per_atom": 0.47, "unenhanced_sommerfeld_coefficient_mJ_per_K2_per_mol_of_atoms": 1.1, "density_g_per_cm3": 7.43, "volume_Å3_per_atom": 18.73, "magnetic_order": "none", "dimensions_of_bonding": 3, "is_polar": false, "nearest_neighbours_Å": {"Pd–Zn": 2.62, "Y–Pd": 2.83}, "neighbours": {"Y": "4 Pd (1 at 2.83, 2 at 2.92 and 1 at 3.04 Å), 8 Zn at 3.04 to 3.28 Å and 3 Y (1 at 3.68 and 2 at 3.78 Å)", "Pd": "5 Zn (2 at 2.62, 1 at 2.68 and 2 at 2.70 Å), 4 Y (1 at 2.83, 2 at 2.92 and 1 at 3.04 Å) and 1 Pd at 3.08 Å", "Zn1": "4 Pd at 2.62 Å, 2 Zn at 2.79 Å and 6 Y (2 at 3.20 and 4 at 3.28 Å) [distorted icosahedron]", "Zn2": "3 Pd (1 at 2.68 and 2 at 2.70 Å), 4 Zn (1 at 2.79, 1 at 2.82 and 2 at 3.11 Å) and 5 Y (1 at 3.04, 2 at 3.05 and 2 at 3.23 Å)"}, "lowest_mixture_of_other_formulas": [{"formula": "YPdZn", "space_group": "Pnma", "share_of_atoms": 0.643, "formation_energy_eV_per_atom": -0.771, "structure_is_from": "the Materials Project"}, {"formula": "YPd2Zn3", "space_group": "P6/mmm", "share_of_atoms": 0.214, "formation_energy_eV_per_atom": -0.668, "structure_is_by_analogy": true}, {"formula": "YZn3", "space_group": "Pnma", "share_of_atoms": 0.143, "formation_energy_eV_per_atom": -0.407, "structure_is_from": "the Materials Project"}], "energy_above_that_mixture_meV_per_atom": 20}, "structure": {"cell": {"a": 9.653, "b": 4.243, "c": 6.894, "beta": 111.82}, "sites": [["Y", "4i", 0.3553, 0, 0.2356], ["Pd", "4i", 0.3603, 0, 0.7966], ["Zn", "2a", 0, 0, 0], ["Zn", "4i", 0.123, 0, 0.4364]], "relaxed_in": "r²SCAN", "before_relaxation": {"source": "a calculated one from the Alexandria database", "space_group": "C2/m", "cell": {"a": 9.73, "b": 4.306, "c": 6.897, "beta": 111.64}, "sites": [["Y", "4i", 0.3546, 0, 0.2344], ["Pd", "4i", 0.3587, 0, 0.7954], ["Zn", "2a", 0, 0, 0], ["Zn", "4i", 0.1198, 0, 0.4351]]}}, "notes_on_the_results": {"notes": ["The relaxed crystal is itself among the listed phases, one from Alexandria.", "No lower state came from starting with parallel or opposed spins."]}, "run_times": {"relaxation_and_ground_state": ["The learned potential PET-MAD, first guess at the structure, which DFT may not use (7 atoms): 9 s on 4 vCPUs (AMD EPYC).", "r²SCAN single point, 8 runs (7 atoms): from 7 s (240 k-points, light settings) to 23 s (240 k-points, spin-polarised, light settings) on 4 vCPUs (AMD EPYC), summing to 1.9 min.", "r²SCAN single point, 5 runs: from 12 s (7 atoms, 720 k-points) to 21 s (14 atoms, 144 k-points, spin-polarised, light settings) on 16 vCPUs, summing to 77 s.", "r²SCAN relaxation, 2 runs (7 atoms): 12 s (288 k-points, 7 steps) and 14 s (720 k-points, 4 steps) on 16 vCPUs (AMD EPYC).", "r²SCAN single point with band energies (7 atoms, 400 k-points, bands at 472 k-points): 13 s on 16 vCPUs (AMD EPYC).", "Together these used 39 vCPU-minutes."]}}